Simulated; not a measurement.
{"formula": "Sn6As5", "space_group": "C2/m", "property": "Mössbauer parameters", "of": {"nucleus": "119Sn"}, "method": {"name": "r²SCAN+rVV10", "program": "dft", "known_error": "In our tests its isomer shifts missed 27 measured ones by 0.12 mm/s on average, and its splittings were typically a quarter off, and too large for tin(II)."}, "notes": ["The parameters are for atoms at rest. Velocities are for the γ ray of 23.87 keV. The splitting has the sign of eQVzz, for the excited level's tabulated quadrupole moment Q of −132 mb (Stone, IAEA, INDC(NDS)-0833, 2021). A site's number counts its element's sites in the structure's order.", "The isomer shift is against CaSnO₃ or SnO₂, from the density at the nucleus by a straight line that is fitted to the measured shifts of 27 sites. How well it ranks similar crystals hasn't been tested.", "Spin–orbit coupling is left out, which can move the gradients at and beside Sn. In our tests it moved some heavy elements' by next to nothing, and Bi's in Bi₂Se₃ by over half."], "caution": "Some of these results are doubtful; see the notes after them.", "values": {"sites": {"Sn1": {"isomer_shift_mm_per_s": 2.9, "quadrupole_splitting_mm_per_s": -0.23, "Vzz_1e21_V_per_m2": 2.7, "asymmetry": 0.39, "Vzz_axis": "towards a neighbouring As"}, "Sn2": {"isomer_shift_mm_per_s": 2.71, "quadrupole_splitting_mm_per_s": -0.09}}, "mean_isomer_shift_mm_per_s": 2.77}, "structure": {"cell": {"a": 7.01, "b": 12.271, "c": 6.992, "beta": 109.63}, "sites": [["Sn", "4i", 0.2435, 0, 0.7473], ["Sn", "8j", 0.2458, 0.1707, 0.2476], ["As", "2a", 0, 0, 0], ["As", "4g", 0, 0.3274, 0], ["As", "4h", 0, 0.1646, 0.5]], "relaxed_in": "r²SCAN+rVV10", "starting_structure": "a calculated one from the Alexandria database"}, "ground_state": {"method": "r²SCAN+rVV10", "program": "dft", "energy_above_hull_meV_per_atom": 93, "magnetic_order": "none"}, "notes_on_the_results": {"notes": ["At Sn1, a coarser mesh of k-points changes the quadrupole splitting by 0.02 mm/s.", "At Sn2, a coarser mesh of k-points changes the quadrupole splitting by 0.03 mm/s.", "So its gradient, in 10²¹ V/m², isn't given as a value: Vzz = +1.09 at 74° to its shortest bond (to As) and η = 0.37.", "By Löwdin's projections, Sn1's valence shell holds 1.68 s and 2.03 p electrons, of which the p orbital along the axis of Vzz holds 0.68 electrons, and the two across it 0.68 each on average; Sn2's valence shell holds 1.63 s and 2.10 p electrons, of which the p orbital along the axis of Vzz holds 0.69 electrons, and the two across it 0.71 each on average. These counts move charge from anions to cations, so they compare only between sites with like neighbours, and to about 0.03 electron. In our tests an imbalance of under 0.2 electron followed the gradient poorly. In a few test crystals an s electron was worth about +3.6 mm/s of shift, and a p electron −0.4."]}, "run_times": {"this_property": ["r²SCAN+rVV10 single point with electric field gradients, 2 runs (11 atoms): 23 s (288 k-points) and 40 s (9×9×9 k-mesh) on 16 vCPUs (Intel Xeon).", "r²SCAN+rVV10 single point (11 atoms, 288 k-points): 27 s on 16 vCPUs (Intel Xeon).", "Together these used 24 vCPU-minutes."]}}